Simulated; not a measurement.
{"formula": "Ca3Cr2H12", "space_group": "P-3m1", "property": "refractive index and optical absorption", "method": {"name": "r²SCAN by independent particles, moved to HSE06's gap, without excitons, local fields, phonons or spin–orbit coupling", "program": "dft", "known_error": "We have no test on magnets, and in our tests on 54 other crystals with direct gaps over 1.2 eV, it missed the refractive index measured below the gap by 3% on average."}, "notes": ["In a magnet one shift for all transitions is crude, and those within an ion's own shell, which colour many such crystals, are missing.", "HSE06 can open a false gap in a magnetic chalcogenide, pnictide or intermetallic compound of V, Cr, Fe, Co or Ni that is really a metal, or make a real gap far too wide: in one of our tests three times the measured one.", "The onsets share the error of HSE06's gap. In our tests on 44 magnetic insulators of 3d metals, HSE06 missed the measured gap, mostly an edge of absorption, by 0.7 eV on average, and was usually too wide.", "The remaining notes are on the crystal's structure and ground state.", "r²SCAN can choose the wrong magnetic order, or give one to a crystal that really has none."], "caution": "Some of these results are doubtful; see the notes after them.", "values": {"refractive_index_at_long_wavelengths": 1.98, "electronic_permittivity": 3.92, "refractive_index_at_589_nm": 2.04, "refractive_index_at_589_nm_by_polarisation": {"across c": 2.04, "along c": 2.05}, "birefringence_at_long_wavelengths": 0.007, "birefringence_at_589_nm": 0.008, "abbe_number": 22, "onset_of_direct_absorption_at_1_per_μm_eV": 4.3, "onset_above_band_gap_eV": 0.26, "onset_of_direct_absorption_at_10_per_μm_eV": 4.61, "direct_absorption_at_589_nm_per_μm": 0, "efficiency_of_an_ideal_solar_cell_0.5_μm_thick_by_direct_absorption_percent": 0.0}, "structure": {"cell": {"a": 4.93, "c": 8.344}, "sites": [["Ca", "1a", 0, 0, 0], ["Ca", "2d", "1/3", "2/3", 0.3666], ["Cr", "2d", "1/3", "2/3", 0.7523], ["H", "6i", 0.1787, 0.8213, 0.6236], ["H", "6i", 0.5015, 0.4985, 0.8605]], "relaxed_in": "r²SCAN", "starting_structure": "a guess, made by putting other elements into a known structure and scaling its cell"}, "ground_state": {"method": "r²SCAN", "program": "dft", "energy_above_hull_meV_per_atom": 35, "magnetic_order": "antiferromagnetic"}, "notes_on_the_results": {"notes": ["Every transition is moved up by 1.25 eV, which makes the least direct gap 4.07 eV, as in HSE06. The band gap in HSE06 is 4.04 eV, and without phonons nothing is absorbed between the two.", "The transition across r²SCAN's least direct gap is forbidden or nearly so: its Kane energy 2|p|²/m is under 0.01 eV. The first transition at that point whose mean Kane energy is 1 eV or more lies 1.04 eV higher.", "Some polarisation reaches 1 per μm at 4.15 eV, and at 4.36 eV all of them do, a spread of 0.21 eV. By axis, it is first reached at 4.28 eV across c and 4.21 eV along c. In between, the strongest absorption falls back to 1.0 per μm, at 4.25 eV.", "Up to 11 eV, the mean ε₂, smoothed by 0.1 eV, has a peak of 5.5 at 7.0 eV.", "The order of its spins splits polarisations that the given structure makes alike, so the spread of the onsets is unsure, and the birefringence may owe something to that order.", "The remaining notes are on the crystal's structure and ground state.", "Without a U, the gap in r²SCAN of a compound with moments on an open d shell can be several times too narrow."]}, "run_times": {"this_property": ["HSE06 single point with band energies (34 atoms, 36 k-points, bands at 6 k-points, spin-polarised): 89 s on 16 vCPUs (Intel Xeon).", "r²SCAN single point with independent-particle optics (34 atoms, 144 k-points, 205 bands, k·p interpolation between the k-points, spin-polarised): 2.0 min on 16 vCPUs (Intel Xeon).", "r²SCAN single point with independent-particle optics (34 atoms, 144 k-points, 1 k-point for the optics, 99 empty bands, spin-polarised): 18 s on 16 vCPUs (AMD EPYC).", "Together these used 60 vCPU-minutes."]}}